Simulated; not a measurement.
{"property": "hyperfine couplings of a paramagnetic defect, as ESR and ENDOR would see them", "host": "4H-SiC", "formula": "SiC", "defect": "an interstitial Si", "symbol": "Si_i", "charge": -1, "spin_S": "1/2", "method": "Every coupling is calculated by DFT, and not measured, in the plane-wave PAW program VASP 6.6.1 (a patched build), with the tensors as in Szász, Hornos, Marsman and Gali (Phys. Rev. B 88, 075202). Each is under its method's name: the screened hybrid HSE06; DD-PBE0, an unscreened hybrid with a share of 1/ε∞ = 0.151 of exact exchange (with ε∞ from r²SCAN in our DFT code); the meta-GGA r²SCAN; or the GGA PBEsol. With less exact exchange a trapped carrier tends to spread further. The cell has 160 sites, on r²SCAN's lattice from our DFT code, with the Γ point alone, a cutoff of 400 eV and the PAW files C and Si_GW. The starting structure and the spin came from an earlier search over sites, shapes and spins, in r²SCAN and HSE06 in our DFT code. HSE06 relaxed it at that spin, aiming at forces under 0.05 eV/Å. Each method was then made self-consistent at that one structure and spin, from HSE06's orbitals. To show the one k-point's error, which is probably smaller in the hybrids, PBEsol was also run on a 2×2×2 Monkhorst–Pack mesh. The contact term includes VASP's perturbative term for the core's polarisation at C, which VASP finds with a GGA's potential in every method. It leaves out the frozen core's polarisation at Si. The calculation is scalar-relativistic, with no spin–orbit coupling, and so has no g shift and no orbital term. It has no vibrations either. Nuclear spins, moments and abundances are from EasySpin's table, after Stone (IAEA INDC(NDS)-0658 and 0650).", "lab_check": "For nuclei other than transition-metal guests' own, the method passed its check against 73 measured couplings of 45 centres: HSE06's median error in a coupling's size was 7%, with 65 within 30%. DD-PBE0's was 7%, r²SCAN's 10% and PBEsol's 19%. HSE06's median error in 16 measured quadrupole couplings' sizes was 8%, and 58 of 71 centres had the point group of their source's model. Signs weren't checked, and many of the measured values were read from abstracts or from others' tables. Another 8 measured centres have no finished calculation.", "known_error": "In tests in HSE06 on a few centres, the largest coupling of the atom with the most spin changed by up to 7% in a cell twice as large (5 centres, in SiC, AlN, Si₃N₄ and HfO₂), by up to 3% with a higher cutoff and finer grids (9 centres), and by under 1% when relaxed further (10). In the first two of those tests, weaker couplings changed by up to 11% and 6%. All of those were at the Γ point. For five more centres in smaller cells of InGaZnO₄, In₂O₃ and ZnO, three of them at a mean-value point, the higher cutoff and finer grids changed none by over 4%. In narrower gaps the spin reaches further, and the errors are larger: for Se⁺ in Si, in PBEsol, 512 sites on a mesh changed the nearest Si's coupling by about 20%, and a weaker one by over a factor of two. Each PAW file was tested on a few small radicals or free ions, against all-electron X2C in PySCF in the same functional, with the coupling's operator by our own code. Each isotope below has VASP's error in a for the worst test with s-like spin, and for the worst with pure p or d spin, whose a comes from polarisation alone, where there was such a test. Those errors are percentages of the all-electron HSE06 value, and a positive one lies on the side away from zero. With p or d spin, much of r²SCAN's and PBEsol's difference from HSE06 in a is this error in the core's treatment, so b and the atoms' spins compare the functionals more fairly. The field gradients weren't tested in that way. Quadrupole couplings of B, Zn, Ga, Ge and In may be somewhat off. Searching 47 defects again, with three times the random moves, found a state that was over 0.1 eV lower at 5 of their 154 stable charges (3%), all in oxides.", "definitions": "Couplings are for H = S·A·I, with the state's whole spin S, and include the sign of the isotope's magnetic moment. The isotropic part a is the contact term. The axial part b is half of the dipolar principal value of largest size, so an axial tensor has a + 2b along its axis and a − b across it. At g = 2, 28.0 MHz splits a line by 1 mT. Vzz is the electric field gradient's principal value of largest size, and η is |Vxx − Vyy|/|Vzz|. In the methods other than HSE06, b and Vzz are from the principal values whose axes lie nearest to HSE06's. An atom's spin is the net spin, in electrons, of all the space that is nearer to it than to any other atom, so a vacancy's is shared among its neighbours. The parts by angular momentum are those within its PAW sphere, which misses much of a diffuse orbital and can take in some of a neighbour's. Places are in Å from the defect's middle. They and the axes are in the Cartesian frame of the primitive cell below. A small v is a vacancy.", "notes": ["In the search this charge was never the lowest, at any Fermi level in the gap, so it would be seen only out of equilibrium, as after light or irradiation."], "structure_in_HSE06": {"in_words": "One Si lies between the sites, with 2 C at 1.79 to 1.85 Å and 3 Si at 2.04 to 2.48 Å. One Si lies between the sites, with 2 C at 1.84 to 1.87 Å and 4 Si at 2.04 to 2.55 Å. A 4-fold site of Si is empty, 1.03 Å from the Si and 1.07 Å from the Si. Those two atoms are 2.04 Å apart. A host's atom between the sites, with an empty site beside it, has sometimes just swung aside, with its bonds whole.", "atoms_as_element_x_y_z_spin": ["Si 0.69 0.62 0.41 0.39", "Si -0.81 -0.57 -0.29 0.02", "C 1.97 1.01 -0.78 0.04", "C 0.04 -2.09 -0.90 0.03", "C 0.30 0.04 2.12 0.04", "C -1.77 0.90 -0.94 0.03", "Si -1.49 -2.84 -0.12 0.01", "Si -3.12 -0.05 -0.13 0.00", "Si 1.73 2.74 -0.13 0.04", "Si 0.14 1.82 2.52 0.04", "Si -1.38 -0.91 2.17 0.01", "C -3.01 -1.85 -0.79 0.00"]}, "spin_on_all_atoms_by_element": {"HSE06": {"C": 0.34, "Si": 0.66}, "DD-PBE0": {"C": 0.34, "Si": 0.66}, "r²SCAN": {"C": 0.34, "Si": 0.66}, "PBEsol": {"C": 0.35, "Si": 0.65}, "PBEsol on the mesh": {"C": 0.36, "Si": 0.64}}, "isotopes": {"²⁹Si": {"I": "1/2", "γ/2π_MHz/T": -8.465, "natural_abundance_percent": 4.6832, "tests_on_radicals": {"with s-like spin": {"all_electron_a_in_HSE06_MHz": -416, "VASP's_error_percent": {"HSE06": 1, "r²SCAN": -5, "PBEsol": 2}}, "with pure p spin": {"all_electron_a_in_HSE06_MHz": -145, "VASP's_error_percent": {"HSE06": 3, "r²SCAN": -15, "PBEsol": 8}}, "VASP's_error_in_b_in_HSE06_percent": -1}}, "¹³C": {"I": "1/2", "γ/2π_MHz/T": 10.708, "natural_abundance_percent": 1.07, "tests_on_radicals": {"with s-like spin": {"all_electron_a_in_HSE06_MHz": 288, "VASP's_error_percent": {"HSE06": 1, "r²SCAN": 9, "PBEsol": 5}}, "with pure p spin": {"all_electron_a_in_HSE06_MHz": 83.2, "VASP's_error_percent": {"HSE06": 5, "r²SCAN": 40, "PBEsol": 19}}, "VASP's_error_in_b_in_HSE06_percent": 3}}}, "about_the_shells": "No symmetry was imposed on the runs. The approximate point group has those of the crystal's operations that keep the nearby atoms within 0.07 Å (0.2 Å in a flexible network, if its bonds match), and the main spins and their couplings within 15%, in HSE06 or on a mesh if one was run. Spins and tensors are averaged over it, since the supercell and its k-point often have less symmetry than the defect. Where they split like nuclei by more than that, the group found is too low. A shell is the nuclei of one element that lie about as far from the defect's middle and whose principal values match within about 5% of the largest, by symmetry or by chance. Its values are their mean, and its place, neighbours and axis are those of one of them. Only the defect's own atoms, those with the most spin and the most strongly coupled are given, and none that lies nearly as close to the defect's image in the next cell. The values are for one frozen structure, whose spin can be gathered on fewer atoms than ESR finds. A real centre that hops or tunnels between like distortions shows their average, and one on another of the host's sites may differ.", "approximate_point_group": "C1", "shells": [{"nucleus": "²⁹Si", "count": 1, "role": "the defect's own and the one with the most spin in HSE06", "place_Å": "0.69 0.62 0.41", "neighbours": "2 C at 1.79 to 1.85 Å and 3 Si at 2.04 to 2.48 Å", "spin_on_each_atom": {"HSE06": 0.39, "DD-PBE0": 0.374, "r²SCAN": 0.388, "PBEsol": 0.325, "PBEsol on the mesh": 0.334}, "spin_in_its_sphere_in_HSE06": {"s": 0.025, "p": 0.167, "d": 0.009}, "isotropic_a_MHz": {"HSE06": -203, "DD-PBE0": -184, "r²SCAN": -226, "PBEsol": -150, "PBEsol on the mesh": -171}, "axial_b_MHz": {"HSE06": -56.0, "DD-PBE0": -54.2, "r²SCAN": -54.7, "PBEsol": -48.2, "PBEsol on the mesh": -48.5}, "principal_values_in_HSE06_MHz": [-315, -147, -147], "axis_of_b_in_HSE06": "-0.32 0.94 0.12"}, {"nucleus": "²⁹Si", "count": 1, "role": "the defect's own", "caution": "Some of these results are doubtful; see the notes after them.", "place_Å": "-0.81 -0.57 -0.29", "from_the_nearest_atom_with_the_most_spin_Å": 2.04, "neighbours": "2 C at 1.84 to 1.87 Å and 4 Si at 2.04 to 2.55 Å", "spin_on_each_atom": {"HSE06": 0.024, "DD-PBE0": 0.027, "r²SCAN": 0.02, "PBEsol": 0.039, "PBEsol on the mesh": 0.025}, "spin_in_its_sphere_in_HSE06": {"p": 0.009, "d": 0.002}, "isotropic_a_MHz": {"HSE06": 2.31, "DD-PBE0": 2.62, "r²SCAN": -2.28, "PBEsol": 1.22, "PBEsol on the mesh": -2.1}, "axial_b_MHz": {"HSE06": -4.43, "DD-PBE0": -5.01, "r²SCAN": -4.12, "PBEsol": -6.84, "PBEsol on the mesh": -4.03}, "principal_values_in_HSE06_MHz": [7.28, -6.55, 6.2], "axis_of_b_in_HSE06": "0.59 0.69 -0.41", "notes_on_the_results": {"caution": ["Between the one k-point and the mesh, PBEsol differs by over a third in this shell's largest hyperfine coupling, so every method is rough there."]}}, {"nucleus": "¹³C", "count": 1, "place_Å": "1.70 2.66 1.79", "from_the_nearest_atom_with_the_most_spin_Å": 2.66, "neighbours": "4 Si at 1.87 to 1.92 Å", "spin_on_each_atom": {"HSE06": 0.045, "DD-PBE0": 0.045, "r²SCAN": 0.045, "PBEsol": 0.044, "PBEsol on the mesh": 0.042}, "spin_in_its_sphere_in_HSE06": {"s": 0.004, "p": 0.016}, "isotropic_a_MHz": {"HSE06": 29.7, "DD-PBE0": 28.5, "r²SCAN": 34.3, "PBEsol": 24.6, "PBEsol on the mesh": 30.4}, "core's_part_of_a_in_HSE06_MHz": -2.68, "axial_b_MHz": {"HSE06": 3.52, "DD-PBE0": 3.49, "r²SCAN": 3.68, "PBEsol": 3.36, "PBEsol on the mesh": 3.04}, "principal_values_in_HSE06_MHz": [36.7, 26.4, 25.9], "axis_of_b_in_HSE06": "0.59 0.54 0.60"}, {"nucleus": "¹³C", "count": 1, "place_Å": "0.30 0.04 2.12", "from_the_nearest_atom_with_the_most_spin_Å": 1.85, "neighbours": "4 Si at 1.79 to 1.94 Å", "spin_on_each_atom": {"HSE06": 0.035, "DD-PBE0": 0.035, "r²SCAN": 0.035, "PBEsol": 0.033, "PBEsol on the mesh": 0.036}, "spin_in_its_sphere_in_HSE06": {"s": 0.003, "p": 0.014}, "isotropic_a_MHz": {"r²SCAN": 21.8, "PBEsol": 17.2, "PBEsol on the mesh": 12.1}, "core's_part_of_a_in_HSE06_MHz": -2.59, "axial_b_MHz": {"HSE06": 3.71, "DD-PBE0": 3.59, "r²SCAN": 3.86, "PBEsol": 3.12, "PBEsol on the mesh": 3.39}, "principal_values_in_HSE06_MHz": [24.2, 13.2, 13.0], "axis_of_b_in_HSE06": "-0.31 0.82 -0.49"}, {"nucleus": "²⁹Si", "count": 1, "place_Å": "3.32 -0.04 -0.12", "from_the_nearest_atom_with_the_most_spin_Å": 2.76, "neighbours": "4 C at 1.83 to 1.90 Å", "spin_on_each_atom": {"HSE06": 0.014, "DD-PBE0": 0.014, "r²SCAN": 0.013, "PBEsol": 0.015, "PBEsol on the mesh": 0.015}, "spin_in_its_sphere_in_HSE06": {"s": 0.002, "p": 0.003, "d": 0.003}, "isotropic_a_MHz": {"HSE06": -21.0, "DD-PBE0": -21.3, "r²SCAN": -21.9, "PBEsol": -22.4, "PBEsol on the mesh": -20.4}, "axial_b_MHz": {"HSE06": -1.49, "DD-PBE0": -1.47, "r²SCAN": -1.63, "PBEsol": -1.36, "PBEsol on the mesh": -1.19}, "principal_values_in_HSE06_MHz": [-24.0, -19.6, -19.5], "axis_of_b_in_HSE06": "0.54 -0.28 0.79"}, {"nucleus": "²⁹Si", "count": 1, "place_Å": "1.75 -0.95 2.51", "from_the_nearest_atom_with_the_most_spin_Å": 2.82, "neighbours": "4 C at 1.79 to 1.89 Å", "spin_on_each_atom": {"HSE06": 0.015, "DD-PBE0": 0.015, "r²SCAN": 0.014, "PBEsol": 0.015, "PBEsol on the mesh": 0.016}, "spin_in_its_sphere_in_HSE06": {"s": 0.002, "p": 0.004, "d": 0.003}, "isotropic_a_MHz": {"HSE06": -18.3, "DD-PBE0": -18.2, "r²SCAN": -19.1, "PBEsol": -17.8, "PBEsol on the mesh": -13.7}, "axial_b_MHz": {"HSE06": -1.9, "DD-PBE0": -1.91, "r²SCAN": -2.02, "PBEsol": -1.88, "PBEsol on the mesh": -1.64}, "principal_values_in_HSE06_MHz": [-22.1, -16.5, -16.3], "axis_of_b_in_HSE06": "0.96 -0.25 0.09"}, {"nucleus": "²⁹Si", "count": 1, "place_Å": "0.14 1.82 2.52", "from_the_nearest_atom_with_the_most_spin_Å": 2.48, "neighbours": "4 C at 1.82 to 1.91 Å and 1 Si at 2.48 Å", "spin_on_each_atom": {"HSE06": 0.037, "DD-PBE0": 0.036, "r²SCAN": 0.035, "PBEsol": 0.035, "PBEsol on the mesh": 0.035}, "spin_in_its_sphere_in_HSE06": {"s": 0.002, "p": -0.002, "d": 0.013}, "isotropic_a_MHz": {"HSE06": -20.8, "DD-PBE0": -20.0, "r²SCAN": -17.5, "PBEsol": -17.7, "PBEsol on the mesh": -20.4}, "axial_b_MHz": {"HSE06": -0.25, "DD-PBE0": -0.35, "r²SCAN": -0.09, "PBEsol": -0.67, "PBEsol on the mesh": -0.55}, "principal_values_in_HSE06_MHz": [-21.3, -20.7, -20.4], "axis_of_b_in_HSE06": "0.21 -0.08 0.97"}, {"nucleus": "²⁹Si", "count": 1, "place_Å": "-1.40 2.56 -0.13", "from_the_nearest_atom_with_the_most_spin_Å": 2.91, "neighbours": "4 C at 1.88 to 1.92 Å", "spin_on_each_atom": {"HSE06": 0.047, "DD-PBE0": 0.046, "r²SCAN": 0.045, "PBEsol": 0.042, "PBEsol on the mesh": 0.043}, "spin_in_its_sphere_in_HSE06": {"p": 0.001, "d": 0.01}, "isotropic_a_MHz": {"PBEsol": -9.02, "PBEsol on the mesh": -6.14}, "axial_b_MHz": {"HSE06": -1.23, "DD-PBE0": -1.3, "r²SCAN": -1.05, "PBEsol": -1.42, "PBEsol on the mesh": -1.43}, "principal_values_in_HSE06_MHz": [-5.83, -2.27, -2.01], "axis_of_b_in_HSE06": "0.75 -0.62 0.23"}], "agreement_between_methods": {"about": "Each is against HSE06. The overlap is 1 − Σ|s − s′|/Σ(|s| + |s′|) over all atoms, and is 1 where their spins are the same. The counts and the mean are over the shells above that have a principal value of 5 MHz or more in HSE06, and the mean is of the changes' sizes, in the principal value whose axis lies nearest to that of HSE06's largest.", "DD-PBE0": {"overlap_of_the_atoms'_spins": 0.98, "shells_with_the_same_sign_of_a": "8 of 8", "same_strongest_shell": true, "mean_change_in_the_largest_principal_value_percent": 6}, "r²SCAN": {"overlap_of_the_atoms'_spins": 0.98, "shells_with_the_same_sign_of_a": "7 of 8", "same_strongest_shell": true, "mean_change_in_the_largest_principal_value_percent": 19}, "PBEsol": {"overlap_of_the_atoms'_spins": 0.91, "shells_with_the_same_sign_of_a": "8 of 8", "same_strongest_shell": true, "mean_change_in_the_largest_principal_value_percent": 22}}, "host_crystal": {"space_group": "P6_3mc", "primitive_cell_Å": ["3.0779 0.0000 0.0000", "-1.5390 2.6655 0.0000", "0.0000 0.0000 10.0772"], "supercell_matrix": [[0, 4, 0], [2, -1, -1], [-5, -2, 0]], "nearest_image_Å": 12.3}, "run_times": ["a rough start in PBEsol or PBEsol+U, an HSE06 relaxation, and the couplings in HSE06 and then in the three other methods, and in PBEsol on a mesh, in VASP (161 atoms): 3,720 s on 16 vCPUs (Intel Xeon)."]}